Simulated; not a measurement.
{"formula": "Sr2MnGeSe5", "space_group": "Cmc2_1", "property": "relaxed structure and formation energy", "method": {"name": "r²SCAN+rVV10", "program": "dft"}, "notes": ["A learned potential took the relaxation's first steps, and DFT finished it. No distortion of lower symmetry was looked for, except any that an order of spins or orbitals brings, so the crystal may be unstable against one.", "The hull is built from a list of measured and predicted phases of these elements, in the same method. Most of those were relaxed by a learned potential and then loosely by DFT, which in a few left the potential's cell as it was.", "In our tests the cohesive energies of 22 transition metals missed by 0.4 eV per atom on average, and a compound carries its elements' errors in proportion.", "A label such as Sr1 counts that element's sites, in the structure's order.", "Our list of phases has no other structure of this formula, so none was compared.", "r²SCAN+rVV10 can give a metal moments that are too large, or that the real one lacks, and can choose the wrong order."], "caution": "Some of these results are doubtful; see the notes after them.", "structure": {"cell": {"a": 3.966, "b": 19.097, "c": 12.239}, "sites": [["Sr", "4a", 0, 0.1235, 0], ["Sr", "4a", 0, 0.1274, 0.3701], ["Mn", "4a", 0, 0.2224, 0.7218], ["Ge", "4a", 0, 0.4357, 0.1269], ["Se", "4a", 0, 0.0368, 0.7388], ["Se", "4a", 0, 0.2914, 0.3593], ["Se", "4a", 0, 0.3184, 0.069], ["Se", "4a", 0, 0.3525, 0.6865], ["Se", "4a", 0, 0.4954, 0.9603]], "relaxed_in": "r²SCAN+rVV10", "before_relaxation": {"source": "a calculated one from the Alexandria database", "space_group": "Cmc2_1", "cell": {"a": 4.009, "b": 19.461, "c": 12.281}, "sites": [["Sr", "4a", 0, 0.1222, 0], ["Sr", "4a", 0, 0.1275, 0.3721], ["Mn", "4a", 0, 0.2232, 0.7241], ["Ge", "4a", 0, 0.4355, 0.1335], ["Se", "4a", 0, 0.0364, 0.7455], ["Se", "4a", 0, 0.2899, 0.3604], ["Se", "4a", 0, 0.3185, 0.0747], ["Se", "4a", 0, 0.3506, 0.6875], ["Se", "4a", 0, 0.4942, 0.9638]]}}, "values": {"formation_energy_eV_per_atom": -1.342, "energy_above_hull_meV_per_atom": 41, "cohesive_energy_eV_per_atom": 4.11, "band_gap_eV": 0.0, "states_at_fermi_level_per_eV_per_atom": 0.1, "unenhanced_sommerfeld_coefficient_mJ_per_K2_per_mol_of_atoms": 0.23, "density_g_per_cm3": 5.0, "volume_Å3_per_atom": 25.75, "magnetic_order": "antiferromagnetic", "kind_of_order_is_decided_in_this_method": false, "net_moment_μB_per_formula_unit": 0.0, "dimensions_of_bonding": 3, "is_polar": true, "nearest_neighbours_Å": {"Ge–Se": 2.34, "Mn–Se": 2.52, "Sr–Se": 3.02}, "neighbours": {"Sr1": "8 Se (6 at 3.06 to 3.19 and 2 at 3.60 to 3.82 Å) [1 more Se at 4.23 Å]", "Sr2": "8 Se at 3.02 to 3.52 Å", "Mn": "5 Se (1 at 2.52, 2 at 2.61 and 2 at 2.83 Å) [MnSe₅ square pyramid]", "Ge": "4 Se (1 at 2.34, 1 at 2.35 and 2 at 2.47 Å) [GeSe₄ tetrahedron, angles 102 to 112°]", "Se1": "2 Ge at 2.47 Å (107° apart) and 2 Sr at 3.52 and 3.60 Å", "Se2": "2 Mn at 2.61 Å (99° apart) and 3 Sr (2 at 3.09 and 1 at 3.14 Å)", "Se3": "1 Ge at 2.35 Å, 2 Mn at 2.83 Å and 3 Sr (2 at 3.31 and 1 at 3.82 Å)", "Se4": "1 Mn at 2.52 Å and 4 Sr (2 at 3.02 and 2 at 3.06 Å)", "Se5": "1 Ge at 2.34 Å and 4 Sr (2 at 3.19 and 2 at 3.26 Å)"}, "shortest_distances_of_other_pairs_Å": {"Mn–Ge": 3.79, "Sr–Mn": 3.89, "Sr–Ge": 3.91, "Sr–Sr": 3.97, "Mn–Mn": 3.97, "Ge–Ge": 3.97}, "lowest_mixture_of_other_formulas": [{"formula": "Sr2GeSe4", "space_group": "Ama2", "share_of_atoms": 0.778, "formation_energy_eV_per_atom": -1.513, "structure_is_from": "the Materials Project"}, {"formula": "MnSe", "space_group": "P6_3/mmc", "share_of_atoms": 0.222, "formation_energy_eV_per_atom": -0.93, "structure_is_from": "the Materials Project"}], "energy_above_that_mixture_meV_per_atom": 41}, "notes_on_the_results": {"notes": ["The states at the Fermi level are averaged over about 0.1 eV. Its bands overlap so little that this average may be what gives it most of them, so they and the Sommerfeld coefficient are only rough.", "Through its 8 Se, Sr1 shares faces with 3 Sr, edges with 3 Sr and 3 Mn, and corners with 4 Sr, 2 Mn and 5 Ge. Through its 8 Se, Sr2 shares faces with 3 Sr, edges with 3 Sr, 3 Mn and 2 Ge, and corners with 4 Sr, 2 Mn and 2 Ge. Through its 5 Se, Mn shares edges with 6 Sr and 2 Mn, and corners with 4 Sr and 2 Ge. Through its 4 Se, Ge shares edges with 2 Sr, and corners with 7 Sr, 2 Mn and 2 Ge (Ge–Se–Ge 107°).", "The formation energy is relative to fcc Sr (ferromagnetic in r²SCAN+rVV10, unlike the real metal; the moments lower that metal by about 8 meV per Sr atom), antiferromagnetic δ-Mn (lower in r²SCAN+rVV10 than its usual form), diamond Ge and trigonal Se.", "The magnetic order is undecided, since the lowest states are too close to rank with confidence.", "It has no gap, as the valence and conduction bands overlap, by at least 0.14 eV.", "Its bands, in r²SCAN+rVV10, touch or overlap only slightly, and that functional can close a real gap."], "on_the_method": {"known_error": "On compounds with a large volume per atom in our tests, it missed measured formation enthalpies by 0.06 eV per atom and volumes by 1.7% on average. Its competing phases and elements may have used any of our builds. Put on one zero, their energies agreed within 0.13 meV per atom in nine of ten, but about one magnetic run in fifty ended in another state."}}, "run_times": {"relaxation_and_ground_state": ["The learned potential PET-OMat, first guess at the structure, which DFT may not use (18 atoms): 12 s on 4 vCPUs (AMD EPYC).", "r²SCAN+rVV10 single point (18 atoms, 20 k-points, spin-polarised): 47 s on 4 vCPUs (AMD EPYC).", "r²SCAN+rVV10 single point, 13 runs (spin-polarised): from 23 s (18 atoms, 120 k-points, light settings) to 2.1 min (36 atoms, 120 k-points) on 16 vCPUs (AMD EPYC), summing to 12 min.", "r²SCAN+rVV10 relaxation, 2 runs (spin-polarised, 8 steps): 1.7 min (18 atoms, 80 k-points) and 3.0 min (36 atoms, 40 k-points) on 16 vCPUs (AMD EPYC).", "r²SCAN+rVV10 single point with band energies, 3 runs (36 atoms, 120 k-points, spin-polarised): from 2.7 min (bands at 19 k-points) to 4.7 min (bands at 90 k-points) on 16 vCPUs (AMD EPYC), summing to 10 min.", "Together these used 7.4 vCPU-hours."]}}